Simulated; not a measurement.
{"formula": "Sc4Pd2PtAu", "space_group": "R-3m", "property": "relaxed structure and formation energy", "method": {"name": "r²SCAN", "program": "dft", "known_error": "On alloys and other crystals with few anions or none in our tests, it missed measured formation enthalpies by 0.05 eV per atom and volumes by 1.5% on average. Its competing phases and elements may have used any of our builds. Put on one zero, their energies agreed within 0.13 meV per atom in nine of ten, but about one magnetic run in fifty ended in another state."}, "notes": ["A learned potential took the relaxation's first steps, and DFT finished it. No distortion of lower symmetry was looked for, except any that an order of spins or orbitals brings, so the crystal may be unstable against one.", "The values with spin–orbit coupling rest on a further run, with no atom moved. All the others leave it out.", "The hull is built from a list of measured and predicted phases of these elements, in the same method. Most of those were relaxed by a learned potential and then loosely by DFT, which in a few left the potential's cell as it was.", "In our tests the cohesive energies of 22 transition metals missed by 0.4 eV per atom on average, and a compound carries its elements' errors in proportion.", "The states at the Fermi level are averaged over about 0.1 eV.", "A label such as Sc1 counts that element's sites, in the structure's order.", "The formation energy is relative to hcp Sc (ferromagnetic in r²SCAN, unlike the real metal; the moments lower that metal by about 40 meV per Sc atom), fcc Pd (ferromagnetic in r²SCAN, unlike the real metal; the moments lower that metal by about 10 meV per Pd atom), fcc Pt and fcc Au.", "Our list of phases has no other structure of this formula, so none was compared."], "values": {"formation_energy_eV_per_atom": -1.007, "energy_above_hull_meV_per_atom": 3, "cohesive_energy_eV_per_atom": 5.18, "band_gap_eV": 0.0, "states_at_fermi_level_per_eV_per_atom": 0.55, "unenhanced_sommerfeld_coefficient_mJ_per_K2_per_mol_of_atoms": 1.29, "density_g_per_cm3": 8.95, "volume_Å3_per_atom": 18.2, "magnetic_order": "none", "formation_energy_with_spin_orbit_eV_per_atom": -1.009, "band_gap_with_spin_orbit_eV": 0.0, "states_at_fermi_level_with_spin_orbit_per_eV_per_atom": 0.53, "dimensions_of_bonding": 3, "is_polar": false, "nearest_neighbours_Å": {"Sc–Pd": 2.8, "Sc–Pt": 2.82, "Sc–Au": 2.89}, "neighbours": {"Sc1": "1 Pt at 2.82 Å, 4 Pd (3 at 2.86 and 1 at 2.96 Å), 3 Au at 2.89 Å and 6 Sc (3 at 3.31 and 3 at 3.38 Å)", "Sc2": "4 Pd (1 at 2.80 and 3 at 2.87 Å), 3 Pt at 2.85 Å, 1 Au at 2.92 Å and 6 Sc (3 at 3.26 and 3 at 3.31 Å)", "Pd": "8 Sc at 2.80 to 2.96 Å, 3 Pt at 3.30 Å and 3 Au at 3.33 Å", "Pt": "8 Sc (2 at 2.82 and 6 at 2.85 Å) and 6 Pd at 3.30 Å", "Au": "8 Sc (6 at 2.89 and 2 at 2.92 Å) and 6 Pd at 3.33 Å"}, "lowest_mixture_of_other_formulas": [{"formula": "Sc3Pd2Pt", "space_group": "P-3m1", "share_of_atoms": 0.75, "formation_energy_eV_per_atom": -1.06, "structure_is_from": "Alexandria"}, {"formula": "ScAu", "space_group": "Cmcm", "share_of_atoms": 0.25, "formation_energy_eV_per_atom": -0.86, "structure_is_by_analogy": true}], "energy_above_that_mixture_meV_per_atom": 3}, "structure": {"cell": {"a": 4.684, "c": 22.99}, "sites": [["Sc", "6c", 0, 0, 0.1226], ["Sc", "6c", 0, 0, 0.3731], ["Pd", "6c", 0, 0, 0.2512], ["Pt", "3a", 0, 0, 0], ["Au", "3b", 0, 0, 0.5]], "relaxed_in": "r²SCAN", "before_relaxation": {"source": "a calculated one from the Alexandria database", "space_group": "R-3m", "cell": {"a": 4.708, "c": 23.1}, "sites": [["Sc", "6c", 0, 0, 0.1225], ["Sc", "6c", 0, 0, 0.3729], ["Pd", "6c", 0, 0, 0.2505], ["Pt", "3a", 0, 0, 0], ["Au", "3b", 0, 0, 0.5]]}}, "notes_on_the_results": {"notes": ["The ScAu in the mixture lies 5 meV per atom below a measured form, which is in space group Pm-3m (COD 1510291).", "The relaxed crystal is itself among the listed phases, one from Alexandria.", "No lower state came from starting with parallel spins."]}, "run_times": {"relaxation_and_ground_state": ["The learned potential PET-MAD, first guess at the structure, which DFT may not use (8 atoms): 17 s on 4 vCPUs (AMD EPYC).", "r²SCAN single point, 5 runs (8 atoms): from 7 s (256 k-points, light settings) to 21 s (784 k-points) on 4 vCPUs, summing to 62 s.", "r²SCAN relaxation (8 atoms, 256 k-points, 4 steps): 18 s on 4 vCPUs (Intel Xeon).", "r²SCAN single point with band energies (8 atoms, 338 k-points, bands at 154 k-points): 22 s on 4 vCPUs (AMD EPYC).", "r²SCAN single point with density of states (8 atoms, 108 k-points, 864-point k-mesh for the density of states): 16 s on 4 vCPUs (Intel Xeon).", "r²SCAN+SOC single point with density of states (8 atoms, 108 k-points, 864-point k-mesh for the density of states): 15 s on 16 vCPUs (AMD EPYC).", "Together these used 13 vCPU-minutes."]}}